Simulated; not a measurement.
{"formula": "Gd(NO3)(OH)2", "space_group": "P2_1", "property": "electronic permittivity and Born charges", "method": {"name": "HSE06 perturbation theory, with the ions held, on the structure from r²SCAN+rVV10, in its magnetic order and averaged over that order's domains", "program": "dft", "known_error": "In our tests of HSE06 on 15 magnetic insulators, beside four in which it gave no value or didn't finish, the electronic permittivity was typically 6% from the measured one, and no crystal's mean error was much over 10%, except in two compounds of Eu, whose values were 20 and 51% too high, but no tested crystal was molecular or hydrogen-bonded or was made of layers or chains."}, "notes": ["The indices and the reflectance, at normal incidence, hold well below the gap and above the vibrations, and the polarisability is by Clausius and Mossotti's relation. A single permittivity is a mean over directions, and the single index and the reflectance follow from the mean electronic permittivity. The principal indices are listed lowest first, and the birefringence is their spread.", "Tensors have x along a and y in the plane of a and b, and a Born tensor is that of the atom at its site's listed position, with a row for each direction of the field. An element's sites are numbered in the structure's order.", "The structure's stability wasn't tested in HSE06.", "The remaining notes are on the crystal's structure and ground state.", "The gap in r²SCAN+rVV10 is typically 20 to 30% too narrow, by our tests.", "r²SCAN+rVV10 can choose the wrong magnetic order, or give one to a crystal that really has none."], "structure": {"cell": {"a": 6.245, "b": 3.71, "c": 7.663, "beta": 97}, "sites": [["Gd", "2a", 0.2362, 0, 0.4059], ["N", "2a", 0.28, 0.3772, 0.0686], ["H", "2a", 0.0999, 0.9968, 0.7613], ["H", "2a", 0.3337, 0.4795, 0.6909], ["O", "2a", 0.0229, 0.0049, 0.6437], ["O", "2a", 0.1546, 0.115, 0.0773], ["O", "2a", 0.3138, 0.5116, 0.9296], ["O", "2a", 0.3742, 0.4974, 0.2146], ["O", "2a", 0.3766, 0.4942, 0.574]], "relaxed_in": "r²SCAN+rVV10", "starting_structure": "a measured one from the Crystallography Open Database"}, "values": {"electronic_permittivity": 2.95, "refractive_index": 1.72, "principal_refractive_indices": [1.654, 1.714, 1.778], "birefringence": 0.124, "reflectance_below_the_gap": 0.07, "electronic_polarisability_Å3_per_formula_unit": 8.28, "electronic_permittivity_tensor": [[2.75, 0, -0.07], [0, 2.94, 0], [-0.07, 0, 3.15]], "born_charges_e": [{"site": "Gd", "mean": 3.76, "tensor": [[3.6, 0.06, -0.15], [-0.14, 4.07, -0.21], [-0.2, -0.04, 3.6]]}, {"site": "N", "mean": 2.09, "tensor": [[1.32, 1.21, -0.08], [1.22, 1.84, -0.18], [-0.13, -0.38, 3.13]]}, {"site": "H1", "mean": 0.41, "tensor": [[0.35, 0.04, 0.03], [-0.04, 0.38, 0.04], [0.06, 0, 0.51]]}, {"site": "H2", "mean": 0.54, "tensor": [[0.42, 0.01, -0.12], [-0.01, 0.34, -0.07], [-0.1, -0.01, 0.87]]}, {"site": "O1", "mean": -1.59, "tensor": [[-1.73, -0.01, 0.31], [0.03, -1.64, -0.05], [0.27, 0, -1.41]]}, {"site": "O2", "mean": -1.09, "tensor": [[-0.89, -0.72, 0.07], [-0.66, -1.29, 0.2], [0.08, 0.25, -1.08]]}, {"site": "O3", "mean": -1.12, "tensor": [[-0.6, -0.34, 0.4], [-0.28, -0.75, 0.55], [0.41, 0.56, -2.01]]}, {"site": "O4", "mean": -1.29, "tensor": [[-0.71, -0.28, -0.2], [-0.21, -1.1, -0.4], [-0.15, -0.35, -2.06]]}, {"site": "O5", "mean": -1.72, "tensor": [[-1.77, -0.04, -0.26], [-0.01, -1.84, 0.04], [-0.24, -0.03, -1.55]]}]}, "ground_state": {"method": "r²SCAN+rVV10", "program": "dft", "energy_above_hull_meV_per_atom": 0, "magnetic_order": "antiferromagnetic"}, "notes_on_the_results": {"notes": ["Light that passes straight through the layers has indices of 1.657 and 1.714, which differ by 0.057."]}, "run_times": {"this_property": ["HSE06 single point (36 atoms, 8 k-points, spin-polarised): 44 s on 16 vCPUs (AMD EPYC).", "HSE06 DFPT permittivity and Born charges with their ground state (36 atoms, 8 k-points, further k-points of its own for the field's response, spin-polarised): 12 min on 16 vCPUs (AMD EPYC).", "Together these used 3.5 vCPU-hours."]}}